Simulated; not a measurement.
{"formula": "VOF3", "space_group": "Cm", "property": "Bader charges", "method": {"name": "r²SCAN+rVV10, with Bader's analysis of the density", "program": "our DFT code", "known_error": "In our tests on over 100 crystals, our DFT code's and VASP's mean charges of an element differed by 0.01 e in the median, and by about 0.3 e at most, in perchlorates, where our DFT code's match a calculation with all the electrons."}, "notes": ["Sites are numbered by element in the order of the structure's list, and are given only where an element's atoms differ by 0.05 e or more.", "A Bader charge is not an oxidation state: in a salt it's usually smaller, and in an alloy it also counts how the atoms share the space.", "Our own script averages the atoms' charges, and gives any maximum of the density on a bond between two like atoms of a non-metal or metalloid to those atoms.", "The remaining notes are on the crystal's structure and ground state.", "In our tests on thirteen oxides of pentavalent V, the gap in r²SCAN was from 13% narrower than the measured one to 30% wider, and more often wider."], "values": {"mean_charges_e": {"V": 2.46, "O": -0.73, "F": -0.58}, "charges_of_unlike_sites_e": {"O1": -0.77, "O2": -0.79, "O3": -0.67, "O4": -0.68, "F1": -0.61, "F2": -0.58, "F3": -0.66, "F4": -0.66, "F5": -0.54, "F6": -0.56, "F7": -0.55, "F8": -0.56}, "mean_basin_volumes_Å3": {"V": 6.4, "O": 14.0, "F": 13.3}}, "structure": {"cell": {"a": 12.159, "b": 7.832, "c": 5.564, "beta": 114.31}, "sites": [["V", "2a", 0, 0, 0], ["V", "2a", 0.2467, 0, 0.6805], ["V", "2a", 0.4959, 0, 0.4853], ["V", "2a", 0.7463, 0, 0.2443], ["O", "2a", 0.0975, 0, 0.2986], ["O", "2a", 0.3477, 0, 0.5644], ["O", "2a", 0.5906, 0, 0.7789], ["O", "2a", 0.8361, 0, 0.5422], ["F", "2a", 0.0897, 0, 0.8193], ["F", "2a", 0.3338, 0, 0.0194], ["F", "2a", 0.5935, 0, 0.3017], ["F", "2a", 0.8498, 0, 0.0795], ["F", "4b", 0.2032, 0.2123, 0.6583], ["F", "4b", 0.209, 0.2862, 0.1666], ["F", "4b", 0.457, 0.2881, 0.9285], ["F", "4b", 0.4576, 0.2132, 0.4072]], "relaxed_in": "r²SCAN+rVV10", "starting_structure": "a calculated one from the Materials Project"}, "ground_state": {"method": "r²SCAN+rVV10", "program": "our DFT code", "energy_above_hull_meV_per_atom": 17, "magnetic_order": "none"}, "notes_on_the_results": {"notes": ["The remaining notes are on the crystal's structure and ground state.", "The crystal's relaxation began in space group P1 with 20 atoms in the primitive cell, and ended within 0.03 Å of the higher symmetry of space group Cm.", "The crystal lies 17 meV per atom above another structure of this formula, one from our own calculations in space group P2_1/c."]}, "run_times": {"this_property": ["Our DFT code, r²SCAN+rVV10 single point with Bader charges (20 atoms, 175 k-points): 32 s on 16 vCPUs (AMD EPYC)."]}}